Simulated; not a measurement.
{"formula": "Y3Mg9Rh2", "space_group": "Immm", "property": "orbital make-up of the electronic states", "method": {"name": "r²SCAN, with Löwdin's projections of the states", "program": "our DFT code", "known_error": "In our tests on 61 crystals, our DFT code and VASP agreed within 0.05 eV on a centre and 1 point on a share nine times in ten, but another choice of orbitals often changes a share by 10 to 60% of itself, and typically moves a centre by 0.1 eV, or by 0.3 for an early metal's d and 0.7 for a metal's p."}, "notes": ["Our DFT code projects the states on free atoms' orbitals, made orthogonal by Löwdin's method, and our own script averages over energy, so counts and shares are approximate.", "A shell's centre is the mean energy of the middle 80% of its filled states, over all its element's atoms, and its marks are the means around their 10% and 90% points. Its count includes its share of the bonds, so a formally empty shell has one too.", "Energies are from the Fermi level, and states are counted down to −12 eV, or −17 for Y 4d. A shell may have gaps between its marks, so its centre is a mean and needn't be a level. Weight in a distant band can pull a mark far out, and the centre too.", "Densities of states are of both spins, and are converged to about 5%, except beside narrow peaks and in dips. Those at the Fermi level are averaged over about 0.1 eV, so beside a steep edge they take in its tail.", "The d shell of Y is wide enough to take in part of the neighbours' states, so its weight in the filled states and at the Fermi level can be too high."], "caution": "Some of these results are doubtful; see the notes after them.", "values": {"filled_shells": {"Y 4d": {"electrons_per_atom": 2.5, "centre_eV": -1.54, "lower_mark_eV": -3.5, "upper_mark_eV": -0.2}, "Rh 4d": {"electrons_per_atom": 8.8, "centre_eV": -2.29, "lower_mark_eV": -3.1, "upper_mark_eV": -1.3}}, "states_at_the_fermi_level_per_eV_per_atom": 0.69, "mean_states_per_eV_per_atom_in_ranges_from_the_fermi_level": {"−1.5 to 0 eV": 0.58, "−0.3 to 0 eV": 0.64, "0 to 0.3 eV": 0.7, "0 to 1.5 eV": 0.57}, "shares_at_the_fermi_level_percent": {"Y 4d": 46, "Rh 4d": 8, "the rest": 47}, "states_at_the_fermi_level_per_eV_per_atom_of_its_element": {"Y 4d": 1.46, "Rh 4d": 0.37}}, "structure": {"cell": {"a": 4.899, "b": 10.7, "c": 12.055}, "sites": [["Y", "2a", 0, 0, 0], ["Y", "4i", 0, 0, 0.3112], ["Mg", "2d", 0.5, 0, 0.5], ["Mg", "8l", 0, 0.2787, 0.1271], ["Mg", "8l", 0, 0.3614, 0.369], ["Rh", "4h", 0, 0.154, 0.5]], "relaxed_in": "r²SCAN", "starting_structure": "a calculated one from the Alexandria database"}, "ground_state": {"method": "r²SCAN", "program": "our DFT code", "energy_above_hull_meV_per_atom": 98, "magnetic_order": "none"}, "notes_on_the_results": {"notes": ["Within 1.5 eV of the Fermi level the density of states, per eV and atom and averaged over about 0.1 eV, is highest (0.74) at +0.10 eV. Within 1.5 eV of the Fermi level it is lowest (0.47) at +0.80 eV.", "The rest of the states lies in shells that aren't named, such as most elements' outer s, or in no orbital, as between the atoms. At the Fermi level it is so large that the named shells are a poor description. Most metals' empty p shells aren't projected on, so their neighbours' counts and shares take in part of that weight."]}, "run_times": {"this_property": ["Our DFT code, r²SCAN single point with density of states (14 atoms, 8×8×8 k-mesh, 15×15×15 k-mesh for the density of states): 1.7 min on 16 vCPUs (Intel Xeon)."]}}